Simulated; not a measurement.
{"formula": "TiCl4", "space_group": "P2_1/c", "property": "lattice thermal conductivity", "of": {"temperature_K": 600}, "method": {"name": "the phonons' Boltzmann equation with three-phonon, four-phonon and isotope scattering, and wave-like tunnelling between branches, on forces from r²SCAN+rVV10", "program": "The DFT code, phono3py 4.13 and FourPhonon 1.3, with our own scripts for the force constants", "known_error": "In our tests near 300 K, some in PBEsol, crystals that were too anharmonic for this method or had imaginary modes came out at 0.3 to 4 times the measured value."}, "notes": ["An element's sites are numbered in the order in which the structure lists them.", "Wavevectors q are in the reciprocal axes of the conventional cell.", "The remaining notes are on the crystal's structure and ground state.", "A real form can lie above another if it is made at high pressure or temperature. DFT can also misrank two forms, as r²SCAN puts rutile above anatase, and hcp Co above bcc.", "In a crystal of molecules, the gap in r²SCAN+rVV10 was typically 35 to 45% narrower than by G₀W₀ in our tests."], "caution": "Some of these results are doubtful; see the notes after them.", "values": {"conductivity_W_per_m_K": null}, "structure": {"cell": {"a": 9.558, "b": 6.406, "c": 9.577, "beta": 102.05}, "sites": [["Ti", "4e", 0.25, 0.0786, 0.3698], ["Cl", "4e", 0.0676, 0.0767, 0.1911], ["Cl", "4e", 0.1916, 0.581, 0.0495], ["Cl", "4e", 0.311, 0.1009, 0.9274], ["Cl", "4e", 0.427, 0.5832, 0.8065]], "relaxed_in": "r²SCAN+rVV10", "starting_structure": "a measured one from the Crystallography Open Database"}, "ground_state": {"method": "r²SCAN+rVV10", "program": "dft", "energy_above_hull_meV_per_atom": 12, "magnetic_order": "none"}, "notes_on_the_results": {"notes": ["The conductivity isn't settled, since at 600 K the calculated widths of its phonons are on average 51.3% of their frequencies, counting none as over 100%, and we trust this perturbation theory only up to 8%. Without four-phonon scattering, whose calculated rates are unsure once they are so high, the mean width would be 10.7%. The fitted force constants give no imaginary phonon.", "Much of the heat would pass by tunnelling between modes, which this method overestimates in a crystal of weakly bound layers, chains or molecules. The solution itself came to 0.33 W/(m K), as a mean over directions. That and the figures below may be far off, and count as no values. In our tests, crystals that were too anharmonic mostly came out at 0.4 to 0.9 times their measured conductivities, but CuI at 4 times. The force constants were fitted to the forces in 70 randomly displaced supercells, with Born charges found by perturbation theory with r²SCAN.", "By direction, the solution came to 0.33 W/(m K) along a, 0.33 along b and 0.33 along c. The lowest isn't settled, since much of it is tunnelling between modes, which this method overestimates across weakly bound layers or chains. The middle principal value, 0.33, may be too high, since 92% of it is tunnelling between modes, which this method overestimates across weakly bound chains or molecules.", "The heat capacity is 1.40 MJ/(m³ K). In displacements as large as classical thermal motion's, the cubic forces are 27% of the harmonic ones. The strongest bonds set that figure, which says little of a loosely held atom. Over all the modes, most of which carry little heat, the phonons' widths are on average 51.3% of their frequencies, and would be 10.7% without four-phonon scattering. Four-phonon collisions make 48% of the scattering of those that carry the heat.", "Half of the heat is carried by phonons below 22 cm⁻¹, and nine tenths below 50, in a spectrum that reaches 515 and whose widest gap runs from 142 to 379. Half is carried by free paths of over 0.91 nm, in modes that hold 0.71% of the heat capacity. Half is carried by phonons that are faster than 1.4 km/s, and half by those that live longer than 0.60 ps. These medians follow whichever modes still carry the heat, so more scattering can raise them.", "By frequency, in steps of 20 cm⁻¹ from zero, the shares of the heat are 46, 39, 8, 1, 0, 0 and 1%, with 5% above 140. By branch, counted from the lowest at each wavevector, the first 6 carry 23, 28, 27, 4, 2 and 2%, and the other 54 together 14%.", "These are the 8 modes with the largest shares of the heat on this mesh of 441 wavevectors, each with its number of equivalent wavevectors, its frequency, speed and lifetime, and their joint share: branch 3 at q = (1/7, 0, 0), ×2, 13 cm⁻¹, 2.5 km/s, 2.4 ps, 3.0%; branch 2 at q = (0, 0, 1/7), ×2, 9 cm⁻¹, 1.7 km/s, 4.6 ps, 2.7%; branch 3 at q = (0, 0, 1/7), ×2, 13 cm⁻¹, 2.5 km/s, 2.0 ps, 2.5%; branch 3 at q = (1/7, 1/9, 0), ×4, 18 cm⁻¹, 2.3 km/s, 1.1 ps, 2.2%; branch 3 at q = (0, 1/9, 1/7), ×4, 19 cm⁻¹, 2.4 km/s, 0.85 ps, 1.8%; branch 3 at q = (0, 1/9, 0), ×2, 13 cm⁻¹, 2.2 km/s, 1.5 ps, 1.8%; branch 2 at q = (0, 1/9, 0), ×2, 9 cm⁻¹, 1.6 km/s, 2.8 ps, 1.6%; branch 2 at q = (0, 1/9, 1/7), ×4, 11 cm⁻¹, 1.4 km/s, 1.7 ps, 1.3%. The modes nearest Γ also stand for the longer waves that the mesh misses, so their shares, and those of the lowest frequencies, depend on the mesh. The four-phonon rates are sampled at random, so the lifetime and share of a mode that is scattered mostly that way can be far off.", "It would be 22% higher without four-phonon scattering, the same with one isotope of each element, and the same by relaxation times. Tunnelling between modes gives 92% of it, or 0.30 W/(m K), which is left out of the shares of the heat above. In grains of 100 nm, whose walls scatter every phonon, it is 0.33 W/(m K), or 100% as much. That includes 0.30 W/(m K) of tunnelling, which was calculated again with the walls' scattering added to the modes' widths. Of the heat in those grains, tunnelling aside, half is carried below 22 cm⁻¹ and nine tenths below 50, and the lowest three branches carry 77%. Tunnelling isn't calculated again for the mean values without four-phonon scattering and with one isotope of each element, but is held at 0.30 W/(m K).", "By the fitted force constants, the lowest optical mode at Γ is 41 cm⁻¹, moving the atoms mostly along b, with 76% of its kinetic energy on Cl (36% on Cl2 and 24% on Cl3) and 24% on Ti; and the lowest mode of the waves that double the cell, at q = (1/2, 0, 0), is 22 cm⁻¹, moving the atoms mostly along b, with 77% of its kinetic energy on Cl (32% on Cl1 and 22% on Cl2) and 23% on Ti. Under 40 cm⁻¹ the fit can be off by tens of cm⁻¹, and can hide a weak instability. A mode can be low because its atoms are heavy, so these shares needn't show which atom is held most loosely.", "At 600 K its phonons are strongly damped. Heat then also shifts their frequencies, which is left out, and can change the value by a third or more.", "A separate calculation of its harmonic spectrum, by frozen waves, found no imaginary mode at its own wavevectors.", "The remaining notes are on the crystal's structure and ground state.", "The crystal lies 12 meV per atom above another structure of this formula, one built by analogy with a form of TiI₄, in space group C2/c."]}, "run_times": {"this_property": ["Drawing of randomly displaced supercells: 1 s on 4 vCPUs (AMD EPYC).", "r²SCAN+rVV10 single point, 74 runs: from 5 s (60 atoms, 2 k-points) to 46 s (100 atoms, 4 k-points) on 16 vCPUs, summing to 16 min.", "r²SCAN DFPT permittivity and Born charges with their ground state (20 atoms, 18 k-points, further k-points of its own for the field's response): 25 s on 16 vCPUs (Intel Xeon).", "phono3py and FourPhonon, phonon Boltzmann transport with three-phonon scattering and randomly sampled four-phonon processes, after a fit of force constants to given forces (20 atoms, 441 three-phonon q-points): 7.3 min on 16 vCPUs (AMD EPYC).", "Together these used 6.4 vCPU-hours."]}}